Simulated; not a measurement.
{"formula": "Sc4Ag2ZnGa", "space_group": "R-3m", "property": "Bader charges", "method": {"name": "r²SCAN, with Bader's analysis of the density", "program": "our DFT code", "known_error": "In our tests on over 100 crystals, our DFT code's and VASP's mean charges of an element differed by 0.01 e in the median, and by about 0.3 e at most, in perchlorates, where our DFT code's match a calculation with all the electrons."}, "notes": ["A Bader charge is not an oxidation state: in a salt it's usually smaller, and in an alloy it also counts how the atoms share the space.", "Our own script averages the atoms' charges, and gives any maximum of the density on a bond between two like atoms of a non-metal or metalloid to those atoms.", "Electrons between the atoms, as in an electride, count as an atom's unless the density has a maximum there."], "structure": {"cell": {"a": 4.781, "c": 23.471}, "sites": [["Sc", "6c", 0, 0, 0.125], ["Sc", "6c", 0, 0, 0.3751], ["Ag", "6c", 0, 0, 0.2523], ["Zn", "3a", 0, 0, 0], ["Ga", "3b", 0, 0, 0.5]], "relaxed_in": "r²SCAN", "starting_structure": "a calculated one from the Alexandria database"}, "values": {"mean_charges_e": {"Sc": 1.51, "Ag": -1.53, "Zn": -1.35, "Ga": -1.61}, "mean_basin_volumes_Å3": {"Sc": 12.2, "Ag": 27.2, "Zn": 24.6, "Ga": 27.4}}, "ground_state": {"method": "r²SCAN", "program": "our DFT code", "energy_above_hull_meV_per_atom": 18, "magnetic_order": "none"}, "run_times": {"this_property": ["Our DFT code, r²SCAN single point with Bader charges (8 atoms, 784 k-points): 23 s on 4 vCPUs (AMD EPYC)."]}}